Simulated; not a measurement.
{"formula": "HfP2O6Cl2", "space_group": "P-3m1", "property": "refractive index and optical absorption", "method": {"name": "r²SCAN+rVV10 by independent particles, moved to HSE06's gap, without excitons, local fields, phonons or spin–orbit coupling", "program": "dft", "known_error": "In our tests on 54 crystals with direct gaps over 1.2 eV, it missed the refractive index measured below the gap by 3% on average, while Abbe numbers were about a quarter too high, and absorption near the edge was often only half the measured."}, "notes": ["Local fields would lower the index and the absorption most for light polarised perpendicular to its layers. In our tests on four layered semiconductors, that index less the one within the layers was 0.2 to 0.6 too high, so a large birefringence may be half the real one, and a small one many times too small or of the wrong sign.", "The onsets share the error of HSE06's gap. In our tests on 19 crystals other than halides to which it gave over 6 eV, HSE06 missed the measured gap, mostly an edge of absorption, by 0.65 eV on average, and was usually too narrow.", "Coordinates of k are in the reciprocal axes of the conventional cell.", "The remaining notes are on the crystal's structure and ground state.", "The gap in r²SCAN+rVV10 is typically 20 to 30% too narrow, by our tests."], "caution": "Some of these results are doubtful; see the notes after them.", "structure": {"cell": {"a": 5.483, "c": 6.612}, "sites": [["Hf", "1a", 0, 0, 0], ["P", "2d", "1/3", "2/3", 0.2383], ["O", "6i", 0.1803, 0.8197, 0.173], ["Cl", "2d", "1/3", "2/3", 0.5409]], "relaxed_in": "r²SCAN+rVV10", "starting_structure": "a calculated one from the Open Quantum Materials Database"}, "values": {"refractive_index_at_long_wavelengths": 1.72, "electronic_permittivity": 2.95, "refractive_index_at_589_nm": 1.74, "refractive_index_at_589_nm_by_polarisation": {"across c": 1.72, "along c": 1.77}, "birefringence_at_long_wavelengths": 0.055, "birefringence_at_589_nm": 0.058, "abbe_number": 54, "onset_of_direct_absorption_at_1_per_μm_eV": 6.44, "onset_above_band_gap_eV": 0.2, "onset_of_direct_absorption_at_10_per_μm_eV": 7.2, "direct_absorption_at_589_nm_per_μm": 0, "efficiency_of_an_ideal_solar_cell_0.5_μm_thick_by_direct_absorption_percent": 0.0}, "ground_state": {"method": "r²SCAN+rVV10", "program": "dft", "energy_above_hull_meV_per_atom": 19, "magnetic_order": "none"}, "notes_on_the_results": {"notes": ["Every transition is moved up by 1.08 eV, which makes the least direct gap 6.41 eV, as in HSE06. The band gap in HSE06 is 6.24 eV, and without phonons nothing is absorbed between the two.", "The transition across r²SCAN+rVV10's least direct gap, at a point near k = (0, 0, 0.19), is weak: its Kane energy 2|p|²/m is 0.21 eV, as a mean over polarisations (0.31 across c and 0.00 along c). That is summed over the 2 transitions within about 0.03 eV of the lowest. The first transition at that point whose mean Kane energy is 1 eV or more lies 1.14 eV higher.", "Some polarisation reaches 1 per μm at 6.41 eV, and at 6.71 eV all of them do, a spread of 0.30 eV. By axis, it is first reached at 6.41 eV across c and 6.71 eV along c. In between, the strongest absorption falls back to 1.4 per μm, at 6.52 eV.", "Up to 13 eV, the mean ε₂, smoothed by 0.1 eV, has peaks of 3.3 at 7.9 eV, 2.9 at 9.5 eV, 3.4 at 10.5 eV and 3.5 at 11.5 eV.", "Spin–orbit coupling, which is left out, narrows the least direct gap by 0.07 eV, and may move the onsets by as much."]}, "run_times": {"this_property": ["HSE06 single point with band energies (11 atoms, 36 k-points, bands at 4 k-points): 19 s on 16 vCPUs (Intel Xeon).", "r²SCAN+rVV10 single point with independent-particle optics (11 atoms, 5×5×5 k-mesh, 85 bands, k·p interpolation between the k-points): 37 s on 4 vCPUs (Intel Xeon).", "r²SCAN+rVV10 single point with independent-particle optics (11 atoms, 5×5×5 k-mesh, 1 k-point for the optics, 28 empty bands): 28 s on 4 vCPUs (Intel Xeon).", "Together these used 9.4 vCPU-minutes."]}}